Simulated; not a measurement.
{"material": "In₂Se₃-oct on MoTe₂", "family": "stacked monolayers of unlike semiconductors", "design": {"first": "MoTe2", "second": "In2Se3-oct"}, "what": "The band offsets of one monolayer on another. The barrier for an electron is the second sheet's conduction edge less the first's, and for a hole the first's valence edge less the second's. Where a sheet's two faces are of different elements, the one named last faces the other sheet. A polar sheet's free structure may be given either way up. No sheet's stability was tested. Structures are Cartesian, in Å.", "method": "Each free sheet is relaxed in r²SCAN+rVV10 within its structure type, after a rough relaxation in PBEsol. Its band edges against the vacuum are HSE06's, with r²SCAN's shift by spin–orbit coupling. A slightly strained common cell, relaxed in r²SCAN+rVV10, adds the dipole that joining makes. It stands for a twisted or incommensurate stack, on which the spacing and binding depend. The sheets' mixing of states and screening of each other are left out, as are excitons, and an alloy is one ordered cell. All is in VASP, without spin polarisation.", "check_against_measurements": {"summary": "No barrier for electrons was scored against a measurement in this family. Five between dichalcogenides of Mo, W or Pt were missed by 0.07 eV on average (Baranowski 2017, Li 2021, Catanzaro 2023, Zhao 2024, Zhang 2025). The one that was found for another sheet, from MoS₂ into BN, is converted from two measurements for holes that disagree (Xing 2020, Huberich 2026), and the calculation is 1.3 eV under their mean. The barrier for holes failed its check, mostly through doubtful measurements that it missed by up to 2.8 eV, as from WSe₂ into SnS₂ (Zribi 2019). It was 0.4 to 0.5 eV too small into BN from three dichalcogenides (Ulstrup 2019, Sushko 2020, Magorrian 2022), and 0.4 too large from MoSe₂ into PbI₂ (Xiao 2020). From WS₂ into GaS it is 0.97 eV, against 0.58 for stoichiometric GaS and 0.92 for a sulphur-poor film (Lu 2021). The least change below is a guess from those misses. No binding energy was checked.", "properties": {"barrier for electrons": {"bar": "unchecked", "least_change_taken_as_resolved": "0.6 eV"}}, "failed": {"barrier for holes": "an error in a change of 1.12 eV, against a bar of 0.35 and 1.07 for predicting no change, mostly through three doubtful measurements among nine"}}, "caution": "Some of these results are doubtful; see the notes after them.", "first": {"name": "MoTe2", "formula": "MoTe2", "structure_type": "trigonal prisms, like MoS₂", "edges_against_the_facing_vacuum_eV": {"r2SCAN": {"valence": -5.036, "conduction": -3.867}, "HSE06": {"valence": -5.216, "conduction": -3.713}, "HSE06_with_spin_orbit_shift": {"valence": -5.084, "conduction": -3.716}}, "edges_in_this_cell's_zone": ["K", "K"], "gap_eV": 1.367, "least_direct_gap_eV": 1.367, "vacuum_rise_from_far_to_facing_side_eV": 0.0, "before_relaxing": {"symbols": ["Te", "Mo", "Te"], "cell": [[3.5894, 0.0, 0.0], [-1.7947, 3.108512, 0.0], [0.0, 0.0, 17.58497]], "positions": [[0.0, 2.072341, 7.0], [0.0, 0.0, 8.792485], [0.0, 2.072341, 10.58497]]}, "relaxed": {"symbols": ["Te", "Mo", "Te"], "cell": [[3.542262, 0.0, 0.0], [-1.771131, 3.067689, 0.0], [0.0, 0.0, 17.591053]], "positions": [[-0.0, 2.045126, 7.0], [-0.0, 0.0, 8.795526], [-0.0, 2.045126, 10.591053]]}}, "second": {"name": "In2Se3-oct", "formula": "In2Se3", "structure_type": "the polar α form, whose octahedral In is nearer the other sheet for oct, and whose tetrahedral In for tet", "edges_against_the_facing_vacuum_eV": {"r2SCAN": {"valence": -6.705, "conduction": -5.499}, "HSE06": {"valence": -6.989, "conduction": -5.432}, "HSE06_with_spin_orbit_shift": {"valence": -6.934, "conduction": -5.43}}, "edges_in_this_cell's_zone": ["Γ", "Γ"], "gap_eV": 1.504, "least_direct_gap_eV": 1.504, "vacuum_rise_from_far_to_facing_side_eV": 1.433, "before_relaxing": {"symbols": ["Se", "In", "Se", "In", "Se"], "cell": [[4.0348, 0.0, 0.0], [-2.0174, 3.494239, 0.0], [0.0, 0.0, 20.217328]], "positions": [[0.0, 0.0, 7.0], [0.0, 2.329493, 8.199109], [0.0, 2.329493, 10.819109], [2.0174, 1.164746, 12.018218], [0.0, 0.0, 13.217328]]}, "relaxed": {"symbols": ["Se", "In", "Se", "In", "Se"], "cell": [[4.032916, 0.0, 0.0], [-2.016458, 3.492607, 0.0], [0.0, 0.0, 20.744168]], "positions": [[0.0, 0.0, 7.0], [-0.0, 2.328405, 8.237844], [-0.0, 2.328405, 10.748834], [2.016458, 1.164202, 12.42927], [0.0, 0.0, 13.744168]]}}, "alignment": "type III by the free sheets, with the conduction edge of In₂Se₃-oct 0.35 eV below the valence edge of MoTe₂. The dipole would part those edges by 0.22 eV, but it includes electrons that cross between the sheets, which can't open a gap", "barriers_from_first_into_second_eV": {"electron": -1.152, "hole": 1.288}, "stack": {"principal_strains": [[-0.007, -0.007], [0.0071, 0.0071]], "spacing_A": 3.647, "rigid_binding_meV_per_A2": 15.78, "rise_of_second_sheet_by_the_dipole_eV": 0.562, "before_relaxing": {"symbols": ["Te", "Mo", "Te", "Te", "Mo", "Te", "Te", "Mo", "Te", "Te", "Mo", "Te", "Se", "In", "Se", "In", "Se", "Se", "In", "Se", "In", "Se", "Se", "In", "Se", "In", "Se"], "cell": [[7.035045, 0.0, 0.0], [-3.517522, 6.092527, 0.0], [0.0, 0.0, 27.764221]], "positions": [[0.0, 2.030842, 7.0], [0.0, 0.0, 8.795526], [0.0, 2.030842, 10.591053], [-1.758761, 5.077106, 7.0], [-1.758761, 3.046264, 8.795526], [-1.758761, 5.077106, 10.591053], [3.517523, 2.030842, 7.0], [3.517522, 0.0, 8.795526], [3.517523, 2.030842, 10.591053], [1.758762, 5.077106, 7.0], [1.758761, 3.046264, 8.795526], [1.758762, 5.077106, 10.591053], [0.31, 4.231685, 20.764221], [1.482508, 2.200842, 19.526377], [1.482508, 2.200842, 17.015387], [-0.862507, 2.200843, 15.334951], [0.31, 4.231685, 14.020053], [3.827523, 2.200842, 20.764221], [5.00003, 0.17, 19.526377], [5.00003, 0.17, 17.015387], [2.655015, 0.17, 15.334951], [3.827523, 2.200842, 14.020053], [0.31, 0.17, 20.764221], [-2.035014, 4.231685, 19.526377], [-2.035014, 4.231685, 17.015387], [2.655015, 4.231685, 15.334951], [0.31, 0.17, 14.020053]]}, "relaxed": {"symbols": ["Te", "Mo", "Te", "Te", "Mo", "Te", "Te", "Mo", "Te", "Te", "Mo", "Te", "Se", "In", "Se", "In", "Se", "Se", "In", "Se", "In", "Se", "Se", "In", "Se", "In", "Se"], "cell": [[7.035045, 0.0, 0.0], [-3.517522, 6.092527, 0.0], [0.0, 0.0, 27.978606]], "positions": [[-0.00084, 2.02988, 7.000066], [0.003556, 0.001684, 8.809357], [-0.001803, 2.032966, 10.61981], [-1.759597, 5.076557, 7.000154], [-1.756759, 3.047165, 8.804432], [-1.757345, 5.074084, 10.619988], [3.516044, 2.029712, 7.002013], [3.518326, -0.007889, 8.803749], [3.511753, 2.027462, 10.592227], [1.762107, 5.078733, 7.0], [1.752387, 3.050423, 8.803613], [1.764676, 5.080129, 10.617713], [0.309721, 4.23035, 20.978396], [1.481872, 2.201516, 19.757882], [1.483072, 2.200757, 17.237284], [-0.855664, 2.201573, 15.57546], [0.306086, 4.229532, 14.249603], [3.827748, 2.200796, 20.976091], [5.001124, 0.166927, 19.758298], [5.001024, 0.166978, 17.238394], [2.649761, 0.165113, 15.573489], [3.832772, 2.203811, 14.279547], [0.310627, 0.170534, 20.978606], [-2.035928, 4.234009, 19.759841], [-2.034063, 4.232565, 17.240586], [2.650911, 4.240511, 15.567257], [0.308617, 0.171078, 14.247692]]}}, "notes_on_the_results": {"warnings": ["Whatever its alignment is said to be, the junction has next to no gap, by HSE06's or r²SCAN's edges or at the k-points of the strained stack. Electrons can then cross between the sheets, which the stack's coarse k-mesh counts badly, so the dipole, the barriers and the type of alignment are unreliable."]}, "run_times": ["r²SCAN+rVV10 relaxation of a free sheet in VASP, on 9×9 k-points (3 atoms): 271 s on 16 vCPUs (Intel Xeon).", "r²SCAN and HSE06 bands of a free sheet in VASP, on 18×18 k-points (3 atoms): 262 s on 16 vCPUs (Intel Xeon).", "r²SCAN bands of a free sheet with spin–orbit coupling in VASP, on 36×36 k-points (3 atoms): 440 s on 16 vCPUs (Intel Xeon).", "r²SCAN+rVV10 relaxation of a free sheet in VASP, on 8×8 k-points (5 atoms): 721 s on 16 vCPUs (AMD EPYC).", "r²SCAN and HSE06 bands of a free sheet in VASP, on 12×12 k-points (5 atoms): 525 s on 16 vCPUs (Intel Xeon).", "r²SCAN bands of a free sheet with spin–orbit coupling in VASP, on 24×24 k-points (5 atoms): 746 s on 16 vCPUs (AMD EPYC).", "r²SCAN+rVV10 search for the stack's spacing in VASP, on 3×3 k-points (27 atoms): 1,168 s on 16 vCPUs (Intel Xeon).", "r²SCAN+rVV10 relaxation of the stack in VASP, on 3×3 k-points (27 atoms): 1,054 s on 16 vCPUs (AMD EPYC).", "r²SCAN+rVV10 energy and dipole of the stack in VASP, on 3×3 k-points (27 atoms): 808 s on 16 vCPUs (AMD EPYC).", "r²SCAN+rVV10 energy and dipole of the stack's lower sheet in VASP, on 3×3 k-points (12 atoms): 267 s on 16 vCPUs (AMD EPYC).", "r²SCAN+rVV10 energy and dipole of the stack's upper sheet in VASP, on 3×3 k-points (15 atoms): 232 s on 16 vCPUs (AMD EPYC)."]}